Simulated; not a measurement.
{"formula": "CdZn3Se4", "space_group": "Amm2", "property": "doping limits", "method": {"name": "r²SCAN+rVV10 supercells of the charged native defects, at one k-point, corrected for their size, and set against HSE06's band edges", "program": "VASP 6.6.1, with our DFT code for the band edges and the permittivity, and pydefect 0.10.1 for the correction", "known_error": "Where two crystals' limits differed by 0.75 eV or more, the one with the lower value had reached the higher measured carrier density in 26 of 26 p-type pairs, mostly against three oxides, and 36 of 47 n-type ones, and in wide gaps the limits can be too hopeful by 0.7 eV or more."}, "notes": ["The limits are from vacancies of Cd, Zn and Se; interstitial Cd, Zn and Se; the antisites Se on Cd, Se on Zn, Cd on Se and Zn on Se. Net charges are in brackets, with any spin. With its electrons paired, each is taken at its usual charges, or, if it has none, at growing charges of both signs, up to one that is too great for it, and beyond 4 only as far as its ions' full charges lead. Unpaired electrons are tried where one of those states has a level for them. A listed state needn't be the defect's stable one anywhere in the gap, and at a high charge may include carriers that the host traps beside it. The supercell has 48 atoms, and its images lie 10.8 Å apart. There, at one mean-value k-point, away from Γ, VASP relaxed 85 defect structures with PBEsol, and then, with r²SCAN+rVV10, each defect's best at each charge that it held. A relaxation stops, often at its first step in the second functional, once it is predicted to gain under 4 meV more in the first or 8 meV in the second, and that gain is counted. One that runs out of steps may have up to 50 meV left. The size correction (after Kumagai and Oba) uses a static permittivity of 9.6 to 9.7 by axis.", "A limit is the Fermi level at which the first of these native defects costs nothing, and says nothing of whether a dopant dissolves or is shallow.", "The remaining notes are on the crystal's structure and ground state.", "The gap in r²SCAN+rVV10 is typically 20 to 30% too narrow, by our tests."], "caution": "Some of these results are doubtful; see the notes after them.", "structure": {"cell": {"a": 4.057, "b": 8.147, "c": 11.548}, "sites": [["Cd", "2a", 0, 0, 0], ["Zn", "2a", 0, 0, 0.4969], ["Zn", "4e", 0.5, 0.2486, 0.2477], ["Se", "2b", 0.5, 0, 0.3722], ["Se", "2b", 0.5, 0, 0.8606], ["Se", "4d", 0, 0.2381, 0.6284]], "relaxed_in": "r²SCAN+rVV10", "starting_structure": "a calculated one from the Materials Project"}, "values": {"host_band_gap_eV": 2.03, "p_type_limit_above_valence_band_eV": -0.39, "n_type_limit_below_conduction_band_eV": -0.23, "growth_for_these_limits": "the best for each doping"}, "ground_state": {"method": "r²SCAN+rVV10", "program": "our DFT code", "energy_above_hull_meV_per_atom": 19, "magnetic_order": "none"}, "notes_on_the_results": {"notes": ["Aligned by the mean electrostatic potential, HSE06's valence-band top lies 0.30 eV below r²SCAN+rVV10's, and its conduction-band bottom 0.27 eV above r²SCAN+rVV10's, whose gap is 1.46 eV with the supercell's settings. The chemical potentials are bounded by the crystal's competing phases, calculated in our DFT code with r²SCAN+rVV10 at 0 K. Any lower form of its own formula is ignored. These energies put the crystal 19 meV per atom above its competing phases of other formulas, which is within the functional's error, so it is taken as level with them, which narrows the chemical potentials' range or fixes them.", "p-type limit: −0.39 eV, counted from the valence-band top into the gap, and so inside the band. Only with the Fermi level there would Se on Cd (2+) and interstitial Zn (2+) cost nothing. This is with chemical potentials, counted from the elements at 0 K, of −1.44 eV for Cd, −1.64 eV for Zn and −0.02 eV for Se, in equilibrium with solid CdSe from the Materials Project and solid ZnSe from the Materials Project.", "In that growth, with the Fermi level at the valence-band top, the formation energies, in the order in which the donors would pin it, are 0.78 eV for Se on Cd (2+), 0.78 eV for interstitial Zn (2+), 1.02 eV for Se on Zn (2+), 1.26 eV for interstitial Cd (2+), 1.33 eV for the Se vacancy (2+), 3.83 eV for Zn on Se (4+), 4.00 eV for Cd on Se (4+), 1.02 eV for Se on Cd (+, spin 1/2), 1.11 eV for Se on Zn (+, spin 1/2), 3.43 eV for Cd on Se (3+, spin 1/2), 3.87 eV for Zn on Se (3+, spin 1/2), 2.59 eV for Cd on Se (2+), 3.37 eV for Zn on Se (2+), 3.01 eV for interstitial Cd (+, spin 1/2), 3.90 eV for Cd on Se (+, spin 1/2) and 4.45 eV for Zn on Se (+, spin 1/2). Where a defect costs more at a greater charge, by these energies it never takes that charge with the Fermi level in the gap. Se on Cd (2+) has 4 Se at 2.51 to 2.67 Å, where Cd had 4 Se at 2.59 Å.", "n-type limit: −0.23 eV, counted from the conduction-band bottom into the gap, and so inside the band. Only with the Fermi level there would the Cd vacancy (2−) cost nothing. By HSE06's edges that is too near the edge to tell whether n-type doping is hindered. This is with chemical potentials, counted from the elements at 0 K, of 0.00 eV for Cd, −0.20 eV for Zn and −1.45 eV for Se, in equilibrium with elemental Cd, solid CdSe from the Materials Project and solid ZnSe from the Materials Project.", "In that growth, with the Fermi level at the conduction-band bottom, the formation energies, in the order in which the acceptors would pin it, are 0.47 eV for the Cd vacancy (2−), 0.49 eV for the Zn vacancy (2−), 1.53 eV for the Se vacancy (2−), 1.26 eV for the Se vacancy (−, spin 1/2), 5.79 eV for Zn on Se (4−), 5.94 eV for Cd on Se (4−), 4.54 eV for Zn on Se (3−, spin 1/2), 3.03 eV for Zn on Se (2−), 4.85 eV for Cd on Se (3−, spin 1/2), 3.29 eV for Cd on Se (2−), 3.97 eV for interstitial Se (2−), 2.57 eV for Zn on Se (−, spin 1/2), 2.64 eV for Cd on Se (−, spin 1/2) and 3.90 eV for interstitial Se (−, spin 1/2). Where a defect costs more at a greater charge, by these energies it never takes that charge with the Fermi level in the gap. Around the Cd vacancy (2−), its 4 nearest Se (at first 2.59 Å away) move about 0.3 Å inwards.", "Se on Cd (4+), Se on Cd (3+), Se on Zn (4+), Se on Zn (3+) and the Cd vacancy (−) are left out, since each doesn't hold that charge here, and takes electrons from the valence band or from distant atoms. Whether a defect holds a charge was tested only in PBEsol or r²SCAN, so a state that is left out might be held with the Fermi level between r²SCAN's band edge and HSE06's. The p-type limit lies beyond r²SCAN's own band edge, so such a state could pin the Fermi level sooner.", "The remaining notes are on the crystal's structure and ground state.", "Another structure of this formula, one from the Materials Project in space group P-43m, lies 6 meV per atom below the crystal."]}, "run_times": {"this_property": ["Our DFT code, r²SCAN single point, 2 runs (8 atoms): 9 s (54 k-points) and 20 s (224 k-points) on 4 vCPUs (AMD EPYC).", "Our DFT code, r²SCAN single point with band energies, 2 runs (8 atoms, 54 k-points): 8 s (bands at 4 k-points) and 14 s (bands at 76 k-points) on 4 vCPUs (AMD EPYC).", "Our DFT code, HSE06 single point (8 atoms, 54 k-points): 24 s on 16 vCPUs (AMD EPYC).", "Our DFT code, r²SCAN single point with band energies (8 atoms, 96 k-points, bands at 4 k-points): 11 s on 4 vCPUs (Intel Xeon).", "Our DFT code, r²SCAN DFPT Γ-point phonons, permittivity and Born charges with their ground state (8 atoms, 80 k-points, 539-point k-mesh for the density and further k-points of its own for the field's response): 2.6 min on 16 vCPUs (Intel Xeon).", "pydefect, finite-size charge corrections, 115 runs: 1 to 4 s each on 4 vCPUs, summing to 4.0 min.", "Its runs, timed or not, include those on the perfect crystal, and any on an element, but not those behind its hull of competing phases."]}}